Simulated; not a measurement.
{"step": "MoO2Cl2* → MoOCl2* + O*", "covered_by": "N(CH3)2*, 5 in the cell, or 3.7 a nm²", "face": "Mo₃Si(110)", "about": "Part of a network of reactions for the thermal atomic layer deposition of Mo3Si on itself. The slab was cut from the crystal at rev-vdW-DF2's lattice (a = 4.891 Å), and is 6.7 Å thick, with its lowest 44% of atoms held and Si outermost. In rev-vdW-DF2 it had the lowest surface energy of 15 endings of 5 low-index faces that aren't polar, each in its smallest cell, at chemical potentials midway between those of the film's equilibria with its two neighbouring solids. In rev-vdW-DF2's tests of this slab with Cl, CO and an adatom, a finer k-mesh than the energies' moved an energy of adsorption by up to 0.008 eV (0.5%), a wider cell (where the site was the same) by 0.005 eV (0.3%), and more held layers by 0.05 eV (3.1%), where the percentages are of those energies' mean size.", "method": "Plane-wave PAW DFT in our DFT code. rev-vdW-DF2 made the structures and vibrations, from starts that learned potentials proposed, and r²SCAN+rVV10, optB88-vdW and RPBE are single points on those structures. optB88-vdW is close kin to rev-vdW-DF2, so their agreement shows little. RPBE has no dispersion, so it binds large fragments too weakly, to the slab and to each other. A star marks what is adsorbed. Energies are electronic, with no zero-point energy unless they say so. PET-MAD ran with D3 dispersion. The slab is Mo48Si24, with its lowest 32 atoms held, in a cell of 1.35 nm² by 22.5 Å, with a dipole correction. Its k-mesh is 2×2 shifted for structures and 3×3 shifted for energies, which are extrapolated from a Gaussian smearing of 0.2 eV. Each energy had a search for lower electronic states. rev-vdW-DF2's also tested for a magnet, and the other methods have spin only where it found one. In a bond or a structure the slab's atoms are marked (s) and the layer's (l), and z is from the slab's highest atom under the layer alone. Atoms count as bonded within 1.22 times the sum of their covalent radii plus 0.1 Å, and hollows of different stacking aren't told apart. Wavenumbers are with the slab held still, so by the reduced mass the stretch of a bond to one of its atoms is too low, by up to about half where that atom is much the lighter. The layer is held still too, so the stretch of a heavy atom's bond to one of its light atoms can be several times too low. The layer's copies are spectators, and whatever the equation names is added to them. Every structure has that same count, which stay whole on the slab but are arranged anew, and its energy is taken against the layer alone, as its own search arranged it, which needn't be the lowest way. What is added can squeeze the spectators into the rest of a small cell, which can cost more than on a wide face at this coverage. Only a metal atom that is added, bare or in a complex, may bond to spectators, and not if one of its ligands is their like. Any other bond to one counts as another species, and so as another step. Whether such a layer would form, or last at a process's temperature, isn't tested here. Each reactant and product is at its lowest found, in a cell of its own with the whole layer. But MoO2Cl2* was sought by landing the free molecule, so a lower form may lie behind a barrier. A path may pass through such a form, and the values still count from the given one.", "the_layer_alone_in_rev-vdW-DF2": {"copies_by_their_bonds": {"N to 1 Mo and 1 Si": 3, "N to 1 Si": 2}}, "search": "The learned potential PET-MAD began 18 scans and 40 guesses with the bonds half made, tried tops in 64 further arrangements of the spectators, and refined the lowest. DFT tried 2 of its lowest paths, and a lower one may exist. Moves between sites, of the spectators too, are taken to be faster than the step.", "known_errors": ["Against 15 barriers of small molecules on Ru, Rh, Ir and NiAl, derived from measurements (three are those of functionals that match molecular beams, one of them RPBE), the mean absolute error was 0.41 eV (46% of the mean size) in rev-vdW-DF2, 0.50 (55%) in r²SCAN+rVV10, 0.35 (39%) in optB88-vdW and 0.16 (18%) in RPBE. On average rev-vdW-DF2 put the 7 from the gas 0.56 eV (77%) too low, the 5 splittings on the surface 0.29 eV (31%) too low and the 3 recombinations 0.28 eV (22%) too high. In rev-vdW-DF2, 29 differences between them of over 0.2 eV (0.87 on average) were 58% off, and 86% had the right sign. So rev-vdW-DF2 missed our pass mark (0.2 eV and 25%, with differences under 50% off and 85% right in sign). RPBE met it. Trends between faces are barely tested. No measured case had a halogen, a precursor or a large ligand, or was on Mo or a silicide.", "In all 26 whole reactions that were checked against tabulated enthalpies (of metal halides, carbonyls and RuO₄), all four methods put the way from the gaseous precursor to the film too far uphill, by a mean 1.6 to 1.9 eV a molecule (47% to 57% of the mean size). Their spread doesn't show this error, and how it's shared among the steps is unknown.", "That check is of clean faces. Among spectators only two values were checked, water's binding among O on Ru and CO's barrier to burning among O on Rh (with 0.44 of a layer, against the measured 0.5), and the mean absolute error was 0.18 eV (20% of the mean size) in rev-vdW-DF2, 0.33 (37%) in r²SCAN+rVV10, 0.18 (21%) in optB88-vdW and 0.27 (30%) in RPBE. These are too few for a pass.", "A lower arrangement may exist. A fragment that is no step's reactant has seldom had such a start.", "Of 161 random states and tops on covered faces, a search twice as long from another seed found one lower by over 0.1 eV for 29 (18%), by 1.12 eV at most, and only a higher one for 25. It found one for 1 of the 2 that had none.", "In 14 random cases with no spin in the narrower cells, VASP's r²SCAN+rVV10 gave the saddles' heights over their two ends within 0.008 eV of this program's on average (1.0% of their mean size), and 0.04 eV at worst."], "outcome": "The top is a saddle that was converged on DFT's forces, with a negative curvature along its mode. DFT relaxations from its two sides gave the structures before and after it. Those could stop at 0.05 eV/Å, so either may be a shelf and no true minimum.", "top_above_the_reactants_eV": {"covered": {"rev-vdW-DF2": 0.6, "r²SCAN+rVV10": 0.66, "optB88-vdW": 0.56, "RPBE": 0.5, "range": "0.16 eV, 28% of their mean size (0.10 eV without RPBE)"}, "clean": {"rev-vdW-DF2": 0.72, "r²SCAN+rVV10": 0.72, "optB88-vdW": 0.7, "RPBE": 0.55}}, "top_above_the_free_molecule_eV": {"covered": {"rev-vdW-DF2": -1.93, "r²SCAN+rVV10": -2.4, "optB88-vdW": -1.97, "RPBE": 1.03, "range": "3.43 eV, 187% of their mean size (0.47 eV without RPBE)", "signs": "differ, but only by RPBE's"}, "clean": {"rev-vdW-DF2": -2.25, "r²SCAN+rVV10": -2.47, "optB88-vdW": -2.26, "RPBE": -0.42}}, "rise_of_the_top_from_the_clean_face_eV": {"rev-vdW-DF2": 0.32, "r²SCAN+rVV10": 0.07, "optB88-vdW": 0.28, "RPBE": 1.45, "range": "1.38 eV, 260% of their mean size (0.25 eV without RPBE)", "signs": "agree"}, "entrance": "PET-MAD pressed the molecule through the layer onto the slab and lifted it off in several ways, and DFT relaxed only the highest point of the lowest one or two, with the height of its centre held and springs that keep its bonds from stretching far, which can raise it. A point whose layer then moved by over 0.8 Å is passed over, so the easiest way in may be lower. It lay 5.6 Å from the slab, and at -0.31 eV against the free molecule in rev-vdW-DF2. So no clear barrier over the gas was seen, but the potential may hide one further in. The layer moved by up to 0.4 Å in that relaxation, so a point further in may lie higher.", "rates": {"about": "By transition-state theory, at kT/h over the highest in free energy of the top and the two sides, with no tunnelling, diffusion or count of equivalent paths. Where two fragments meet, a constant is per site, and is to be multiplied by both coverages. The adsorbate's atoms vibrate harmonically on a rigid slab, with imaginary modes and those under 50 cm⁻¹ raised to that, which understates the entropy of what is loosely bound. They leave out the layer's own vibrations and the entropy of its arrangements. The products apart have no energy here, so no rise to them is counted.", "°C": [200, 300, 400], "forward": {"rev-vdW-DF2_zero_point_change_to_the_top_eV": -0.03, "rev-vdW-DF2_prefactor_over_the_top_at_300_°C_per_s": "9.4e+12", "log10_rate_constant_per_s": {"rev-vdW-DF2": [6.8, 7.9, 8.7], "r²SCAN+rVV10": [6.2, 7.4, 8.3], "optB88-vdW": [7.3, 8.3, 9.0], "RPBE": [7.9, 8.8, 9.5], "range": [1.7, 1.4, 1.2], "range_without_RPBE": [1.1, 0.9, 0.7]}}, "from_the_gas": {"about": "Of an ideal gas that is trapped at every collision, and then either leaves or takes this step, on 15 sites a nm². It assumes a free way to where the path begins, which may be a ready hole in the layer, so the real chance may be orders of magnitude lower.", "collisions_per_site_and_s_at_10_Pa": [5700.0, 5200.0, 4800.0], "log10_chance_per_collision_if_the_way_in_is_free": {"rev-vdW-DF2": [0.0, 0.0, 0.0], "r²SCAN+rVV10": [0.0, 0.0, 0.0], "optB88-vdW": [0.0, 0.0, 0.0], "RPBE": [-17.1, -15.0, -13.5], "range": [17.1, 15.0, 13.5], "range_without_RPBE": [0.0, 0.0, 0.0]}}}, "in_rev-vdW-DF2": {"apart": {"MoO2Cl2*": "Mo to 3 Mo and 3 Si; O to 1 Mo and 1 Si (×2)"}, "along_the_path": {"before": {"eV_against_the_top_on_the_structures_mesh": -0.6, "parting_Mo1–O5_Å": 2.06, "bonded": "Mo to 3 Mo and 3 Si; O to 1 Mo and 1 Si (×2)"}, "top": {"eV_against_the_top_on_the_structures_mesh": 0.0, "parting_Mo1–O5_Å": 2.66, "bonded": "Mo to 3 Mo and 3 Si; O to 1 Mo and 1 Si; O to 2 Mo and 1 Si"}, "after": {"eV_against_the_top_on_the_structures_mesh": -0.12, "parting_Mo1–O5_Å": 3.1, "bonded": "Mo to 3 Mo and 3 Si; O to 1 Mo and 1 Si; O to 2 Mo and 1 Si"}}, "at_the_top": {"bonds_to_the_slab_Å": {"Mo1–Si(s)": [2.44, 3.01, 3.08], "Mo1–Mo(s)": [2.7, 2.87, 2.95], "O4–Si(s)": [1.72], "O4–Mo(s)": [2.16], "O5–Si(s)": [1.69], "O5–Mo(s)": [2.09, 2.46]}, "own_bonds_Å": {"Mo1–Cl2": 2.37, "Mo1–Cl3": 2.44, "Mo1–O4": 2.03}, "bader_charge_e": -2.82, "bader_charges_e": {"Mo1": 1.05, "Cl2": -0.58, "Cl3": -0.59, "O4": -1.33, "O5": -1.37}, "work_function_eV": {"the_layer_alone": 3.42, "with_it": 4.08}, "wavenumbers_cm-1": "187i 51 76 104 106 139 165 200 263 315 386 482 488 564 622", "to_the_nearest_spectators_Å": ["O4–H(l) 2.11", "O4–H(l) 2.55", "O5–N(l) 2.65"], "structure_Å": "Mo1 0.00 0.00 0.89; Cl2 1.73 -0.30 2.49; Cl3 -1.02 1.62 2.41; O4 -1.95 -0.56 0.90; O5 -0.10 -2.65 0.69; Mo(s) -0.79 1.04 -1.75; Mo(s) 1.24 -0.41 -1.67; Mo(s) -1.24 -1.71 -0.79; Si(s) 1.27 1.80 -0.16; Si(s) -2.85 0.40 -0.21; Si(s) 1.46 -2.50 0.06; Mo(s) -0.38 -4.60 -0.79; H(l) -2.32 -2.19 2.20; H(l) -3.87 -0.96 2.52; N(l) 2.30 -3.58 1.32"}}, "notes": ["In RPBE the reactant lies above the free molecule at this structure, so barriers and rates from that state mean little there."], "doubts": ["Some of these results are doubtful; see the notes after them."], "notes_on_the_results": {"doubts": ["On PET-MAD 12 of 112 starts of MoO2Cl2* on the clean face broke up, so it may split as it lands. Its state is only the lowest that stayed whole."]}, "run_times": ["a search for a fragment's layers with the learned potential PET-MAD (162 atoms): 3,865 s on 16 vCPUs (AMD EPYC).", "anneals by molecular dynamics, and relaxations with a learned potential, and not DFT (117 atoms): 123 s on one shared H100.", "relaxations with a learned potential, and not DFT (117 atoms): 2 s on one shared H100.", "rev-vdW-DF2 relaxation of a slab in our DFT code, 5 runs (117 atoms): 153 to 327 s each on 16 vCPUs (AMD EPYC, Intel Xeon).", "rev-vdW-DF2 single point on a slab in our DFT code, with a search for lower electronic states, 4 runs (117 to 122 atoms): 31 to 765 s each on 16 vCPUs (AMD EPYC, Intel Xeon).", "a search for a fragment's poses with the learned potential PET-MAD (77 atoms): 791 s on 16 vCPUs (AMD EPYC).", "a search for a step's saddles with the learned potential PET-MAD, 2 runs (77 to 122 atoms): 1,021 to 1,920 s each on 16 vCPUs (AMD EPYC, Intel Xeon).", "a search for a fragment's poses among spectators with the learned potential PET-MAD (122 atoms): 1,596 s on 16 vCPUs (Intel Xeon).", "rev-vdW-DF2 search for a saddle and its ends in our DFT code, with the learned potential PET-MAD choosing the steps (122 atoms): 1,722 s on 16 vCPUs (Intel Xeon).", "r²SCAN+rVV10 single point on a slab in our DFT code, with a search for lower electronic states, 2 runs (117 to 122 atoms): 380 to 651 s each on 16 vCPUs (Intel Xeon).", "optB88-vdW single point on a slab in our DFT code, with a search for lower electronic states, 2 runs (117 to 122 atoms): 50 to 76 s each on 16 vCPUs (AMD EPYC, Intel Xeon).", "RPBE single point on a slab in our DFT code, with a search for lower electronic states, 2 runs (117 to 122 atoms): 68 to 69 s each on 16 vCPUs (Intel Xeon).", "rev-vdW-DF2 force constants of an adsorbate by finite differences in our DFT code (122 atoms): 1,181 s on 16 vCPUs (Intel Xeon)."]}